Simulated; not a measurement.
{"formula": "Ba2YAlS5", "space_group": "Cmc2_1", "property": "effective masses", "method": {"name": "r²SCAN+rVV10 without spin–orbit coupling or phonons, as the bare bands' conductivity masses, averaged over each edge's carriers at 300 K", "program": "The DFT code and BoltzTraP2 26.3.1", "known_error": "In our tests against HSE06 with spin–orbit coupling, r²SCAN's mean masses were 8% off for the electrons of 12 semiconductors and 13% off for the holes of nine, which were mostly too light."}, "notes": ["A carrier's mass is the harmonic mean over directions.", "The distance to the next band is the least at one k-point, among the states within 0.1 eV of the edge.", "Coordinates of k are in the reciprocal axes of the conventional cell.", "The remaining notes are on the crystal's structure and ground state.", "The gap in r²SCAN+rVV10 is typically 20 to 30% too narrow, by our tests."], "structure": {"cell": {"a": 4.031, "b": 17.928, "c": 12.94}, "sites": [["Ba", "4a", 0, 0.1174, 0], ["Ba", "4a", 0, 0.1299, 0.3568], ["Y", "4a", 0, 0.2037, 0.6562], ["Al", "4a", 0, 0.4431, 0.258], ["S", "4a", 0, 0.042, 0.6654], ["S", "4a", 0, 0.2963, 0.0182], ["S", "4a", 0, 0.3196, 0.3042], ["S", "4a", 0, 0.349, 0.6761], ["S", "4a", 0, 0.498, 0.9069]], "relaxed_in": "r²SCAN+rVV10", "starting_structure": "a calculated one from the Alexandria database"}, "values": {"electron_mass_mₑ": 0.5, "electron_masses_by_direction_mₑ": {"along a": 0.31, "along c": 0.51, "along b": 1.2}, "electron_density_of_states_mass_mₑ": 0.56, "effective_density_of_conduction_states_at_300_K_per_cm3": 1.1e+19, "conduction_bottom_at": "zone-boundary point k = (0, 1, 0)", "distance_to_the_next_conduction_band_eV": 0.41, "hole_mass_mₑ": 1.6, "hole_masses_by_direction_mₑ": {"along b": 0.95, "along a": 2.4, "along c": 2.8}, "hole_density_of_states_mass_mₑ": 2.0, "effective_density_of_valence_states_at_300_K_per_cm3": 7.3e+19, "valence_top_at": "Γ", "distance_to_the_next_valence_band_eV": 0.0}, "ground_state": {"method": "r²SCAN+rVV10", "program": "dft", "energy_above_hull_meV_per_atom": 24, "magnetic_order": "none"}, "run_times": {"this_property": ["r²SCAN+rVV10 single point with band energies, 6 runs (18 atoms, 20 k-points): from 9 s (bands at 28 k-points) to 68 s (bands at 320 k-points) on 16 vCPUs (AMD EPYC), summing to 3.5 min.", "BoltzTraP2, band interpolation and Boltzmann transport (18 atoms, 8 bands, 344 irreducible k-points): 15 s on 4 vCPUs (AMD EPYC).", "Together these used 56 vCPU-minutes."]}}